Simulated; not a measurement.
{"formula": "Sb2Se", "space_group": "P2/m", "property": "electric field gradients and quadrupole couplings", "method": {"name": "r²SCAN+rVV10", "program": "dft", "known_error": "In our tests on 74 crystals, 83 quadrupole couplings of various elements lay typically 10% from the measured ones, and within 25% four times in five, though small ones can be far off."}, "notes": ["The gradients are for atoms at rest. Vzz is the tensor's principal value of largest size. A coupling is the size of eQVzz/h, for the isotope's tabulated quadrupole moment Q (Stone, IAEA, INDC(NDS)-0833, 2021). A site's number counts its element's sites in the structure's order.", "Spin–orbit coupling is left out, which can move the gradients at and beside Sb. In our tests it moved some heavy elements' by next to nothing, and Bi's in Bi₂Se₃ by over half."], "caution": "Some of these results are doubtful; see the notes after them.", "structure": {"cell": {"a": 5.235, "b": 4.25, "c": 7.362, "beta": 91.82}, "sites": [["Sb", "1a", 0, 0, 0], ["Sb", "1f", 0, 0.5, 0.5], ["Sb", "2m", 0.3499, 0, 0.6705], ["Se", "2n", 0.2939, 0.5, 0.1771]], "relaxed_in": "r²SCAN+rVV10", "starting_structure": "a calculated one from the Alexandria database"}, "values": {"sites": {"Sb1": {"Vzz_1e21_V_per_m2": -17.0, "asymmetry": 0.22, "Vzz_axis": "towards a neighbouring Sb", "isotope": "121Sb", "quadrupole_coupling_size_MHz": 223, "highest_NQR_line_MHz": 66.2}, "Sb2": {"Vzz_1e21_V_per_m2": 33.8, "asymmetry": 0.1, "Vzz_axis": "towards a neighbouring Se", "isotope": "121Sb", "quadrupole_coupling_size_MHz": 443, "highest_NQR_line_MHz": 133}, "Sb3": {"Vzz_1e21_V_per_m2": -7.55, "asymmetry": 0.05, "Vzz_axis": "towards a neighbouring Sb", "isotope": "121Sb", "quadrupole_coupling_size_MHz": 99.1, "highest_NQR_line_MHz": 29.7}, "Se": {"Vzz_1e21_V_per_m2": -9.24, "asymmetry": 0.46}}}, "ground_state": {"method": "r²SCAN+rVV10", "program": "dft", "energy_above_hull_meV_per_atom": 104, "magnetic_order": "none"}, "notes_on_the_results": {"notes": ["By Löwdin's projections, Sb1's p orbital along the axis of Vzz holds 1.06 electrons, and the two across it 0.89 each on average; Sb2's p orbital along the axis of Vzz holds 0.81 electrons, and the two across it 1.11 each on average; Sb3's p orbital along the axis of Vzz holds 1.05 electrons, and the two across it 0.99 each on average. These counts move charge from anions to cations, so they compare only between sites with like neighbours, and to about 0.03 electron. In our tests such counts followed large changes of a gradient, but not always those of about 10%.", "At Se, a coarser mesh of k-points may change the gradient by up to a quarter, or by 0.04 × 10²¹ V/m² where it is small.", "The remaining notes are on the crystal's structure and ground state.", "Another structure of this formula, one built by analogy with a form of Sb₂Te, in space group P-3m1, whose strongest bonds, judged by their lengths, form layers, lies 82 meV per atom below the crystal."]}, "run_times": {"this_property": ["r²SCAN+rVV10 single point with electric field gradients, 2 runs (6 atoms): 13 s (1,120 k-points) and 30 s (2,340 k-points) on 16 vCPUs.", "r²SCAN+rVV10 single point (6 atoms, 560 k-points): 14 s on 16 vCPUs (Intel Xeon).", "Together these used 15 vCPU-minutes."]}}